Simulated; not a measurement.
{"formula": "Ba2La2Cu2Ti2O11", "space_group": "P4/mmm", "property": "altermagnetism and spin splitting", "method": {"name": "r²SCAN+U (U = 3 eV on Cu and 1.4 eV on Ti)", "program": "dft", "known_error": "Its classing of a given order agreed with a second analysis for all 137 antiferromagnets in our tests, so it is as sure as the calculated order and structure."}, "notes": ["The remaining notes are on the crystal's structure and ground state.", "In our tests on ten oxides and oxychlorides of divalent Cu, the gap in r²SCAN with a U missed measured ones by 0.4 eV on average, and was from 1.0 too narrow to 0.4 too wide.", "r²SCAN+U can choose the wrong magnetic order, or give one to a crystal that really has none."], "values": {"is_altermagnet": false, "largest_spin_moment_within_a_sphere_μB": 0.59}, "structure": {"cell": {"a": 3.934, "c": 15.902}, "sites": [["Ba", "2g", 0, 0, 0.2662], ["La", "1a", 0, 0, 0], ["La", "1b", 0, 0, 0.5], ["Cu", "2h", 0.5, 0.5, 0.3883], ["Ti", "2h", 0.5, 0.5, 0.1272], ["O", "1c", 0.5, 0.5, 0], ["O", "2h", 0.5, 0.5, 0.2429], ["O", "4i", 0, 0.5, 0.115], ["O", "4i", 0, 0.5, 0.4008]], "relaxed_in": "r²SCAN+U (U = 3 eV on Cu and 1.4 eV on Ti)", "starting_structure": "a calculated one from the Materials Project"}, "ground_state": {"method": "r²SCAN+U", "program": "dft", "energy_above_hull_meV_per_atom": 0, "magnetic_order": "antiferromagnetic"}, "notes_on_the_results": {"notes": ["In the calculated order, spins are opposed in all of the Cu–Cu pairs at 3.55 Å and in all at 3.93 Å. The real crystal's pattern can be another.", "It isn't an altermagnet, since a translation takes one spin's atoms to the other's, which makes the two spins' bands the same at every k-point. None of the orders that were searched is one."]}}